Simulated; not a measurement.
{"formula": "CoIr2Ga4", "space_group": "R-3m", "property": "optical response and colour of a metal", "method": {"name": "r²SCAN", "program": "dft", "known_error": "In our tests on 21 metals, its reflectance near 633 nm missed the measured one by 4 percentage points in the median, but by 19 to 28 in copper, TiN and AuAl₂, and in an earlier test by 38 in VN."}, "notes": ["The spectrum is that of independent particles, without local fields or spin–orbit coupling. The free electrons' damping isn't calculated, but taken as 0.1 eV. The transitions between bands are smeared by 0.1 eV, and their lifetimes, which would smooth peaks and dips, are left out.", "A reflectance is a flat surface's at normal incidence, and the colour is that of its mirror reflection in daylight. They and ε are means over polarisations. The film is free-standing and has that mean ε, and the sunlight is AM1.5G. The sphere is far smaller than the wavelength, and a value for a range is a mean over photon energy.", "These are the figures of the magnetic order that is given, and can change much with that order. The plasma energy and colour can be far off if the moments are false.", "The lowest plasmon is taken as the first energy at which ε₁ rises through zero with an ε₂ under 2, or under 5 if that zero is sharp. The strongest peak of energy loss can lie far higher. Over 8 eV ε₁ often grazes zero, so the plasmon can be many eV wide, and another zero could have counted. Its energy hasn't been tested against measurement.", "The remaining notes are on the crystal's structure and ground state.", "r²SCAN puts the magnetic metals Cr, Fe and Co too low in energy beside many of their compounds, so one that has been made can seem unstable, most of all where that element is among its competing phases.", "r²SCAN can give a metal moments that are too large, or that the real one lacks, and can choose the wrong order."], "values": {"unscreened_plasma_energy_of_free_electrons_eV": 5.37, "least_unscreened_plasma_energy_over_polarisations_eV": 3.89, "polarisation_of_plasmon_and_onset": "across c", "lowest_plasmon_eV": 19.49, "interband_onset_eV": null, "reflectance_percent": {"450 nm": 49, "550 nm": 52, "633 nm": 56, "650 nm": 58}, "permittivity_at_633_nm": {"ε1": -5.1, "ε2": 14}, "interband_ε2": {"0.5 eV": 45, "0.75 eV": 48, "1 eV": 47, "1.25 eV": 36, "1.5 eV": 21, "2 eV": 14, "3 eV": 9.3, "5 eV": 6.6}, "plasmonic_quality_−ε1/ε2_at_633_nm": 0.37, "colour_CIELAB": {"L*": 78, "a*": 1, "b*": 4, "C*": 4}, "sunlight_absorbed_by_an_opaque_piece_percent": 37, "daylight_through_a_10_nm_film_percent": 31, "width_of_hyperbolic_range_eV": 0.0, "absorption_of_a_small_sphere_in_water_um2_per_um3": {"400 to 700 nm": 22, "700 to 1350 nm": 4.5}, "mean_interband_ε2_from_800_to_2500_nm": 40}, "structure": {"cell": {"a": 4.201, "c": 20.168}, "sites": [["Co", "3a", 0, 0, 0], ["Ir", "6c", 0, 0, 0.2545], ["Ga", "6c", 0, 0, 0.129], ["Ga", "6c", 0, 0, 0.3825]], "relaxed_in": "r²SCAN", "starting_structure": "a calculated one from the Alexandria database"}, "ground_state": {"method": "r²SCAN", "program": "dft", "energy_above_hull_meV_per_atom": 42, "magnetic_order": "ferromagnetic"}, "notes_on_the_results": {"notes": ["The free electrons' plasma energy is 5.37 eV (6.0 across c and 3.9 along c). The plasmon is given for light polarised across c, where the crystal conducts best. That polarisation's ε₁ first rises through zero at 3.74 eV, but with an ε₂ of 7.7 that is too damped to count as a plasmon. The lowest zero that is sharp, or has little loss, is the plasmon at 19.49 eV.", "Up to 8 eV, the mean ε₂ of the transitions between bands has a local peak of 12 at 7.4 eV. For light polarised across c, the ε₂ of the transitions between bands is already over 1 at 0.3 eV, the lowest energy that is looked at, so no onset is given. A clear window, in which it stays under 1 just above the plasmon, is looked for only where the plasmon lies under 5 eV.", "At 633 nm, depending on the polarisation, it reflects 55% across c and 59% along c, a contrast of 4 points.", "The absorption of a small sphere of it in water has no strong, clear peak between 0.5 and 5 eV, but rises to 48 μm² per μm³ by 5 eV. The sphere's plasmon needs ε₁ near −3.5 and a small ε₂.", "From 3.15 eV to 3.58 eV, ε₁ is negative for one polarisation and positive for another, and that is the widest of several such stretches. But to count as hyperbolic it has to be larger in size than ε₂ in both, and no such range is 0.05 eV wide. Within that stretch it comes nearest at 3.32 eV, where ε is −0.73 + 9.5i across c and 0.92 + 9.1i along c."]}, "run_times": {"this_property": ["r²SCAN single point with independent-particle optics (7 atoms, 864 k-points, 100 bands, k·p interpolation between the k-points, spin-polarised): 2.5 min on 4 vCPUs (AMD EPYC)."]}}